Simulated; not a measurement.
{"formula": "SrCr3(BO3)4", "space_group": "R32", "property": "plasma frequency and Fermi velocity", "method": {"name": "r²SCAN+U (U = 1 eV on Cr)", "program": "The DFT code and BoltzTraP2 26.3.1", "known_error": "In our tests on 28 metals, its plasma frequencies missed the measured ones by 13% in the median and were mostly too high, most of all in the magnets Fe and FeSn, at 1.7 and 2.6 times the measured."}, "notes": ["BoltzTraP2 interpolated the bands from 344 irreducible k-points. The sums over the Fermi surface are at 300 K, without spin–orbit coupling. The plasma frequency is Drude's, unscreened. All electrons are taken to have one mean free path λ, which isn't calculated. Correlations that make electrons heavier are left out.", "These figures depend on the U, and this method can leave a real Mott insulator metallic.", "These are the figures of the magnetic order that is given, and can change much with that order.", "The remaining notes are on the crystal's structure and ground state.", "r²SCAN+U can choose the wrong magnetic order, or give one to a crystal that really has none."], "caution": "The crystal's structure or ground state is in some doubt; see the notes after the results.", "values": {"plasma_frequency_eV": 0.69, "rms_fermi_velocity_1e5_m_per_s": 0.86, "resistivity_times_mean_free_path_1e-16_ohm_m2": 93.6, "lowest_plasma_frequency_eV": 0.64, "highest_plasma_frequency_eV": 0.78, "resistivity_times_mean_free_path_along_best_axis_1e-16_ohm_m2": 75.6, "resistivity_times_mean_free_path_along_worst_axis_1e-16_ohm_m2": 106, "spin_polarisation_of_current_percent": 100}, "structure": {"cell": {"a": 9.523, "c": 7.535}, "sites": [["Sr", "3a", 0, 0, 0], ["Cr", "9d", 0.5546, 0, 0], ["B", "3b", 0, 0, 0.5], ["B", "9e", 0.4413, 0, 0.5], ["O", "9e", 0.5878, 0, 0.5], ["O", "9e", 0.8543, 0, 0.5], ["O", "18f", 0.0295, 0.2196, 0.1978]], "relaxed_in": "r²SCAN+U (U = 1 eV on Cr)", "starting_structure": "a calculated one from the Alexandria database"}, "ground_state": {"method": "r²SCAN+U", "program": "dft", "energy_above_hull_meV_per_atom": 56, "magnetic_order": "ferromagnetic"}, "notes_on_the_results": {"notes": ["The plasma frequency is 0.64 eV in the ab plane and 0.78 along c, with a root mean square of 0.69.", "The resistivity times λ is 106 × 10⁻¹⁶ Ω m² in the ab plane and 75.6 along c, with a harmonic mean of 93.6.", "The mean plasma frequency is 0.69 eV for the majority spin and 0.00 eV for the minority spin, which add in squares. In these sums the two spins have 0.25 and 0.00 states per eV and atom. With one relaxation time, the current's spin polarisation is 100%, in favour of the majority spin.", "The remaining notes are on the crystal's structure and ground state.", "The ground state's Fermi level lies about 0.3 eV below a gap of about 2.6 eV, with 1 hole between them for every 20 atoms. A functional without exact exchange, or a high symmetry, can spread out a carrier that the real crystal traps.", "The crystal comes out as a metal with its U, which suits insulators: a U favours moments, and an order of charges or orbitals that would open a gap can be missed."]}, "run_times": {"this_property": ["r²SCAN+U single point with band energies, 5 runs (20 atoms, 8×8×8 k-mesh, spin-polarised): from 34 s (bands at 55 k-points) to 89 s (bands at 344 k-points) on 16 vCPUs (AMD EPYC), summing to 5.4 min.", "BoltzTraP2, band interpolation and Boltzmann transport, 3 runs (20 atoms, 7 bands): from 4 s (55 irreducible k-points) to 4 s (344 irreducible k-points) on 4 vCPUs (AMD EPYC), summing to 12 s.", "Together these used 87 vCPU-minutes."]}}